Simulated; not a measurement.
{"formula": "LiTlS", "space_group": "P4/nmm", "property": "point defect", "of": {"defect": "Cl on S's site"}, "method": {"name": "r²SCAN+rVV10 supercell at one k-point, searched from several starting structures in PBEsol, corrected for its size, and set against HSE06's band edges", "program": "VASP 6.6.1, with our DFT code for the band edges and the permittivity, and pydefect 0.10.1 for the correction"}, "notes": ["Charges from +1 to −1 were calculated, in a supercell of 48 atoms whose images lie 11.1 Å apart. There, at one mean-value k-point, away from Γ, VASP relaxed nine defect structures with PBEsol, and then, with r²SCAN+rVV10, the best at each charge that the defect held. A relaxation stops, often at its first step in the second functional, once it is predicted to gain under 4 meV more in the first or 8 meV in the second, and that gain is counted. One that runs out of steps may have up to 50 meV left. The size correction (after Kumagai and Oba) uses a static permittivity of 12 to 83 by axis.", "Only the nearest neighbours are listed, so longer bonds may be left out.", "The remaining notes are on the crystal's structure and ground state.", "The gap in r²SCAN+rVV10 is typically 20 to 30% too narrow, by our tests.", "With spin–orbit coupling a gap in r²SCAN+rVV10 is usually too narrow, so it needn't be nearer the real one than the gap without."], "caution": "Some of these results are doubtful; see the notes after them.", "structure": {"origin_choice": 2, "cell": {"a": 3.919, "c": 8.35}, "sites": [["Li", "2a", 0.75, 0.25, 0], ["Tl", "2c", 0.25, 0.25, 0.3427], ["S", "2c", 0.25, 0.25, 0.8288]], "relaxed_in": "r²SCAN+rVV10", "starting_structure": "a calculated one, made by putting other elements into a structure from the Materials Project or the Crystallography Open Database and relaxing it with the learned potential PET-OMat"}, "values": {"host_band_gap_eV": 1.51, "stable_charges": [1, 0], "transition_levels": [{"charges": "+1/0", "above_valence_band_eV": 1.51, "below_conduction_band_eV": 0.0, "kind": "shallow donor"}], "formation_energy_with_fermi_level_at_valence_band_top_eV": {"+1": -0.9, "0": 0.6}, "formation_energy_with_fermi_level_in_mid_gap_eV": -0.15, "growth_for_these_energies": {"favours_the_defect": "most", "chemical_potentials_from_elements_at_0_K_eV": {"Cl": -2.61, "S": -1.25}, "in_equilibrium_with": ["the phases into which the crystal would decompose, in its place", "elemental Tl", "solid Li₂S from the Materials Project", "solid Tl₂S from the Materials Project", "solid LiCl from the Materials Project"]}}, "ground_state": {"method": "r²SCAN+rVV10", "program": "our DFT code", "energy_above_hull_meV_per_atom": 34, "magnetic_order": "none"}, "notes_on_the_results": {"notes": ["Aligned by the mean electrostatic potential, HSE06's valence-band top lies 0.24 eV below r²SCAN+rVV10's, and its conduction-band bottom 0.06 eV above r²SCAN+rVV10's, whose gap is 1.21 eV with the supercell's settings. These values leave out spin–orbit coupling, which narrows the ground state's gap by 0.15 eV. Unless it is said below, a deep level stays put while those edges move, so its depth changes by that edge's shift.", "The level (+1/0) is shallow: no deeper state of its electron was found by a search that began in PBEsol, and a hydrogen-like model with a calculated band mass of 0.28 free-electron masses binds it by under 0.01 eV.", "At a charge of +1, it has 4 Li at 2.40 Å, where S had 4 Li at 2.43 Å and 4 Tl at 3.12 Å (of which 4 Tl are now 3.42 Å away).", "These energies put the crystal 34 meV per atom above its competing phases of other formulas, so it is taken as level with them, which narrows the chemical potentials' range or fixes them.", "At a charge of −1 the extra electrons spread widely from each of the search's usual starting structures that settled in PBEsol, whose conduction band lies too low. So three distorted starting structures were relaxed again at a k-point where that band lies 0.09 eV higher. The lowest structure that kept those electrons localised gave no such state back at the usual k-point, with its atoms held. A DX centre isn't ruled out.", "With the Fermi level at the valence-band top, the formation energy is 2.96 eV at a charge of −1. By these runs that charge is never stable, and in a larger cell the defect may not keep it.", "Cl₂ is taken as no richer than at 1000 K and 1 bar, and all else is at 0 K. With the Fermi level less than 0.90 eV above the valence-band top its energy is below zero, so it would form until it had pushed the Fermi level back."], "on_the_method": {"known_error": "Twenty donors' levels were 0.15 eV from measured ones on average, but the seven deeper than 0.1 eV were 0.4 off and the worst 1.4; formation energies were 0.5 eV off for Schottky and Frenkel pairs, nearly all in halides, and a like calculation of neutral oxygen vacancies was 0.8 eV off."}}, "run_times": {"this_property": ["Our DFT code, r²SCAN single point, 2 runs (6 atoms): 5 s (64 k-points) and 7 s (294 k-points) on 4 vCPUs (Intel Xeon).", "Our DFT code, r²SCAN single point with band energies, 4 runs (6 atoms): from 5 s (64 k-points, bands at 20 k-points) to 8 s (64 k-points, bands at 64 k-points) on 4 vCPUs (Intel Xeon), summing to 24 s.", "Our DFT code, HSE06 single point with band energies (6 atoms, 128 k-points, bands at 4 k-points): 35 s on 16 vCPUs (Intel Xeon).", "Our DFT code, r²SCAN DFPT Γ-point phonons, permittivity and Born charges with their ground state (6 atoms, 128 k-points, further k-points of its own for the field's response): 31 s on 16 vCPUs (Intel Xeon).", "Our DFT code, r²SCAN DFPT Γ-point phonons with their ground state (6 atoms, 432 k-points): 33 s on 16 vCPUs (Intel Xeon).", "pydefect, finite-size charge corrections, 9 runs: 2 to 3 s each on 4 vCPUs (AMD EPYC), summing to 25 s.", "Its runs, timed or not, include those on the perfect crystal, and any on an element, but not those behind its hull of competing phases."]}}